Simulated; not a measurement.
{"formula": "YAgSe2", "space_group": "Cm", "property": "spin–orbit splittings at the band edges", "method": {"name": "r²SCAN with spin–orbit coupling", "program": "dft", "known_error": "In our tests on 11 semiconductors with no atom heavier than tellurium, r²SCAN's split-off energies were typically 5% under the measured ones (in Carrier and Wei, arXiv:cond-mat/0403409), while its gaps are usually too narrow, and its spin splittings have had only one test against measurement (Sakano et al., arXiv:1205.3005)."}, "notes": ["The bands, and so the gap, were made self-consistent with spin–orbit coupling, with no atom moved.", "Coordinates of k are in the reciprocal axes of the conventional cell.", "The remaining notes are on the crystal's structure and ground state.", "r²SCAN puts Cu's and Ag's filled d levels too high, so such a compound's gap is typically 0.6 to 1.1 eV too narrow, and can close."], "caution": "The crystal's structure or ground state is in some doubt; see the notes after the results.", "values": {"r²SCAN_gap_without_the_coupling_eV": 1.06, "r²SCAN_gap_with_the_coupling_eV": 1.05, "valence_top_at": "near k = (0.48, 0.5, −0.5)", "conduction_bottom_at": "Γ", "valence_spin_splitting_meV": 1, "valence_spin_splitting_coefficient_α_eV_Å": "under 0.05", "conduction_spin_splitting_meV": 0, "conduction_spin_splitting_coefficient_α_eV_Å": 0.05}, "structure": {"cell": {"a": 13.427, "b": 5.606, "c": 5.725, "beta": 114.36}, "sites": [["Ag", "2a", 0, 0, 0], ["Ag", "2a", 0.2253, 0, 0.8988], ["Y", "2a", 0.4512, 0, 0.5572], ["Y", "2a", 0.6977, 0, 0.2916], ["Se", "2a", 0.2153, 0, 0.3665], ["Se", "2a", 0.4627, 0, 0.0632], ["Se", "2a", 0.6837, 0, 0.7867], ["Se", "2a", 0.9305, 0, 0.4892]], "relaxed_in": "r²SCAN", "starting_structure": "a calculated one from the Materials Project"}, "ground_state": {"method": "r²SCAN", "program": "dft", "energy_above_hull_meV_per_atom": 35, "magnetic_order": "none"}, "notes_on_the_results": {"notes": ["Without the coupling, neither edge is a threefold level that lies clear of the other bands, so no split-off energy is given.", "Spins at the valence edge: the band's two branches lie within 1 meV of each other. Near the zone-boundary point k = (0.5, 0.5, −0.5) they have no splitting that is linear in k, or one with a coefficient under 0.05 eV Å. The fit gives about 0.038, which is too small to be resolved here.", "Spins at the conduction edge: the band's two branches lie within 1 meV of each other. Near Γ they part by 2αk, with a linear coefficient α of 0.05 eV Å roughly along [1 0 3], under 0.05 along [0 1 0], and next to nothing at right angles to both. The spins mix Rashba's pattern with Dresselhaus's. Their component along any one axis makes up at most 89% of their squared length, with each direction of k weighted by its splitting squared. Rashba's pattern makes up 80% of the spins' squared length, with the same weights.", "The remaining notes are on the crystal's structure and ground state.", "The crystal's relaxation moved far from the starting structure.", "The crystal's relaxation began in space group P1 with 8 atoms in the primitive cell, and ended within 0.03 Å of the higher symmetry of space group Cm.", "The crystal lies 35 meV per atom above another structure of this formula, one built by analogy with a form of YAgTe₂, in space group P-42_1m.", "Another structure of this formula, one from the Materials Project in space group P2_12_12_1, lies 25 meV per atom below the crystal."]}, "run_times": {"this_property": ["r²SCAN+SOC single point with band energies (8 atoms, 48 k-points, with a search for the band edges over many further k-points): 52 s on 16 vCPUs (Intel Xeon)."]}}